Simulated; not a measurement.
{"title": "Br₂ breaking the last Ge–Ge back bond of (*Ge)GeF₃, on Ge(100)-(2×1), with one F on each dimer atom (after 2 F₂)", "sort": "cleavage of the last back bond", "process": "chemical etching, by neutral molecules or atoms in a vacuum, with no ions, light or solvent", "equation": "(*Ge)GeF₃ + Br₂(g) → *GeBr + GeBrF₃(g)", "notation": "A star marks an atom that is bound to the rest of the solid, a dot a dangling bond, and (g) one molecule or atom in the gas.", "surface": "Ge(100)-(2×1), with one F on each dimer atom. It was made from the H-ended face, with F in place of each H. The surface had already been through (*Ge)₂(*GeF)GeF + F₂(g) → (*Ge)₂GeF₂ + *GeF₂. Then came (*Ge)₂GeF₂ + F₂(g) → (*Ge)GeF₃ + *GeF. Each earlier step gave the lowest such product that a search found, whatever its barrier. F84 also leans on Ge49, at 2.2 Å, which the site's formula leaves out.", "molecules": ["Br₂, bromine"], "series": [{"series": "A molecule breaks one of a surface atom's bonds (the proton's relay: none; the surface: Ge(100)-(2×1), with one F on each dimer atom; the site: 1; the bond: to *Ge (a back bond); the atom's end groups: F₃; the atom's bonds to the solid: 1; the earlier steps: 2 × F₂)", "what_changes": "the etchant", "here": "Br₂"}, {"series": "A molecule breaks one of a surface atom's bonds (the etchant: Br₂; the proton's relay: none; the atom's end groups: F₃; the atom's bonds to the solid: 1; the earlier steps: 2 × F₂; the kind of bond: one to the solid)", "what_changes": "the surface and its site", "here": "Ge(100)-(2×1), with one F on each dimer atom; site 1; (*Ge)GeF₃; bond to *Ge (a back bond)"}, {"series": "A molecule breaks one of a surface atom's bonds (the etchant: Br₂; the proton's relay: none; the surface: Ge(100)-(2×1), with one F on each dimer atom; the site: 1; the atom's end groups at first: F; the kind of bond: one to the solid; the earlier steps' gas: F₂)", "what_changes": "the number of earlier steps on that atom", "here": "2, (*Ge)GeF₃, bond to *Ge (a back bond)"}], "method": {"slab": "The slab was cut from the bulk crystal, with 7 atomic layers and an H-capped back. The lowest 2 layers and their H are held. For this record DFT relaxed all but the 32 held atoms of the slab's 84 (Ge₅₆H₁₆F₁₂), in a periodic cell of 11.31 by 11.31 Å at 90° (1.28 nm²) that is 27.5 Å high. The cell's sides and the held atoms' places were set beforehand, with our DFT code, another plane-wave PAW code.", "dft": "Plane-wave PAW DFT in VASP 6.6.1, with a cutoff of 500 eV, a 2×2 mesh of k-points shifted from Γ by 0.5 and 0.5 of a step, Gaussian smearing of 0.01 eV and a dipole correction. Each gas is one molecule in a box, at the same cutoff. The PAW datasets are VASP's Br_GW, F_GW_new, Ge_GW, Ge_d and H_GW, whose projectors are applied in real space on slabs. Of an element's two, the one with the d shell as valence is for its atoms in the bonds that the search named, those that leave, those bound to N, O or F before the step, and a gas's. Structures were converged on r²SCAN+rVV10's own forces, to 0.045 eV/Å unless a doubt says otherwise, by our optimiser, in which a learned potential only chooses the next point. Each energy is then a single point from a fresh start, with its total moment held at a whole number. Where a closed shell on a slab had orbitals that polarise easily, or a narrow gap, a start with opposed moments was tried too, and a triplet if that won, if the gap was narrow or, in r²SCAN+rVV10, if one atom had filled and empty levels close together. A molecule with a small gap was tried at other total moments. Other methods began from r²SCAN+rVV10's moments, and on a slab kept an open shell's total. The lowest state is given, and that search can miss a lower one. The values in HSE06-D3(BJ), rev-vdW-DF2 and RPBE are such single points on r²SCAN+rVV10's structures, and not those methods' own minima or saddles. RPBE has no dispersion term, so can put a state that dispersion binds, as it does a large adsorbed molecule, far too high. Short launches in RPBE start each run, seed its spins, and print the charges of r²SCAN+rVV10's orbitals, which they then hold still. Their energies and forces, of which VASP can warn, aren't used. HSE06's exact exchange is on VASP's coarser grid (PRECFOCK = Fast), which by an estimate puts about 1% of such cases off by 0.02 to 0.05 eV, or over 10% of a small value.", "search": "Paths were searched with the potential PET-MAD (PET-MAD-S 1.6, learned from r²SCAN without spin), with D3(BJ) added. From 1 choice of reacting atoms it relaxed 96 poses with the bonds half made, tried to climb from 2 of them to saddles, and drove the bonds from 10 other starts, and found 4 paths, repeats included. One of the lowest paths was then tried in DFT. A path, or another reaction altogether, may exist. Beside those counts, a second search from 21 new starts, with another learned potential, offered DFT no further path. Paths that begin after some other reaction were refused. The lowest product was also sought by a second search, from new starts. In a further try DFT started again from 1 saddle of earlier searches, with the product at any like bond now counting. Of 1 start, none gave the step's new bonds with no other change, and 1 took the etchant to another atom or bond. The adsorbed complex was relaxed from a minimum that this try or an earlier search had met.", "zero_point_terms": "They are harmonic, from the vibrations of 11 atoms at and around the reacting bonds, with all the others held. DFT's are from central differences of 0.03 Å, which soften the turning of an X–H, so that a free H₂'s or HF's reads up to about 200i cm⁻¹. "}, "known_errors": ["Where 17 saddles from the same search were set against experiments, mostly for small molecules on silicon and metals, r²SCAN+rVV10's energy from the gas was off by 0.38 eV on average (70% of their mean size), and too low in 16. Against seven measured activation energies of eliminations from silanes, halodisilanes and germanes in the gas, r²SCAN+rVV10 with zero-point terms was off by 0.18 eV on average (8%), and missed our mark on the changes between like reactions (0.28 eV off, or about 100% of their mean size). On those molecules ωB97M-V (7%) and CCSD(T) (5%) met our marks. The highest step of one atom's removal didn't predict the measured activation energies of eight whole etches of Si and SiO₂, and missed our mark. Three of those, all by halogens or their atoms, had a stage for which no path to a stable product was found, and the other five were off by 0.8 eV on average (about 80%). These checks, and any counts of repeated searches, are from calculations in our DFT code, another code. The quickest 26 of 28 steps that were searched afresh in both codes had the same sort of outcome, though in one a search found only a part of the path. Their r²SCAN+rVV10 barriers and other energies differed by a mean 0.018 eV (under 2%), and by at most 0.05 eV but for two reaction energies (0.13 and 0.28 eV), whose searches probably found different products. The other 2 weren't compared.", "In a random 44 steps with a whole barrier, a harder search from another seed moved that by a mean 0.04 eV (3%), and lowered no highest saddle by over 0.05 eV, but in two it found only a barrier 0.3 or 0.5 eV (5 or 48%) higher. Of eight with a partial or stray path, it lowered one by 1.05 eV (75% of those barriers' mean). Of 11 with no barrier, it gave a saddle in one. ", "Energies are electronic ones, extrapolated to no smearing, with no zero-point, thermal or entropy terms and no spin–orbit coupling. They hold for this slab and coverage, and the slab's size wasn't varied for this case.", "A surface that earlier steps prepared may not be in its lowest form. ", "The earlier steps leave the group in a pit, where its neighbours' new atoms can press on it, and its leaving relieves that strain. "], "doubts": ["In this step both of the molecule's halves form new bonds. A step in which one atom is taken and the rest escapes as a radical wasn't searched, and may be easier."], "reacting_bonds": {"mechanism_searched": "The reacting Ge atom gains Br, and the Ge atom from which it parts gains Br.", "where_the_product's_search_began": "directly", "bonds_to_form": ["Ge49–Br85", "Ge41–Br86"], "bonds_to_break": ["Br85–Br86", "Ge49–Ge41"]}, "outcome": "No path for this step was found, so the barrier is unknown. The search ended thus: “A fragment took another site first.” The product is the lowest that a separate search with the potential found, relaxed by DFT.", "values": [{"quantity": "barrier", "definition": "No path was found.", "eV": null}, {"quantity": "adsorption energy", "definition": "The energy of the adsorbed complex less that of the reactants apart. It's negative where the gas binds, before it reacts. Only places near the reacting sites were searched.", "eV": {"r²SCAN+rVV10": -0.3, "HSE06-D3(BJ)": -0.3, "rev-vdW-DF2": -0.25, "RPBE": 0.16}, "agreement": "The slab's 3 methods with dispersion agree on the sign, and span 0.05 eV, or 17% of r²SCAN+rVV10's value. RPBE, without dispersion, has the opposite sign to r²SCAN+rVV10.", "zero_point_term_to_add_eV": {"r²SCAN+rVV10": 0.01}}, {"quantity": "reaction energy", "definition": "The energy of the products apart less that of the reactants apart. It's negative where the step releases energy.", "eV": {"r²SCAN+rVV10": -1.38, "HSE06-D3(BJ)": -1.49, "rev-vdW-DF2": -1.39, "RPBE": -1.88}, "agreement": "The slab's 3 methods with dispersion agree on the sign, and span 0.11 eV, or 8% of r²SCAN+rVV10's value. RPBE, without dispersion, has the same sign as r²SCAN+rVV10.", "zero_point_term_to_add_eV": {"r²SCAN+rVV10": 0.0}}], "states": {"about": "All of these are r²SCAN+rVV10's, unless a key names another method. An atom's number is its place in the cell, and a bonded neighbour is any atom within about 1.3 times the sum of the covalent radii, which at a saddle can be a mere contact. Energies count from the surface before the step, with any arriving gas far away. A slab's gap and edges are those of the whole thin slab at its k-points, surface states and underside included, so they aren't the material's own. Those points omit Γ, so they can overstate even the slab's gap, and serve only to compare states. Where a molecule has no bound empty level, its LUMO is a state of its box. The dipole is the whole cell's, and is positive where its positive end is on top. Bader's charges are left out where their basins were doubtful, and on a slab with covalent bonds between like atoms, where their signs can mislead. Hirshfeld's are on another scale, and are usually several times smaller. ", "in_order": [{"state": "the surface before the step", "is": "a minimum", "lengths_Å": {"Ge49–Ge41": 2.43}, "bonded_neighbours_Å": {"Ge41": "Ge49 2.43, Ge56 2.44, Ge36 2.45, Ge33 2.46", "Ge49": "F73 1.70, F81 1.77, F83 1.78, F84 2.22, Ge41 2.43"}, "hirshfeld_charges_e": {"Ge41": 0.01, "Ge49": 0.5}, "gap_eV": {"r²SCAN+rVV10": 1.44, "HSE06-D3(BJ)": 1.82}, "band_edges_from_the_vacuum_eV": {"r²SCAN+rVV10": {"highest_filled": -7.5, "lowest_empty": -6.06}, "HSE06-D3(BJ)": {"highest_filled": -7.82, "lowest_empty": -5.99}}, "dipole_e_Å": -1.9}, {"state": "the arriving gas", "is": "a molecule of Br₂", "lengths_Å": {"Br85–Br86": 2.29}, "bonded_neighbours_Å": {"Br85": "Br86 2.29", "Br86": "Br85 2.29"}, "hirshfeld_charges_e": {"Br85": 0.0, "Br86": 0.0}, "homo_lumo_gap_eV": {"r²SCAN+rVV10": 2.64, "HSE06-D3(BJ)": 3.7}}, {"state": "the adsorbed complex", "is": "a minimum off the path, the lowest that was found with the gas whole, which may lie at another site", "energy_eV": -0.3, "lengths_Å": {"Br85–Br86": 2.29, "Br85–F82": 2.85, "Br85–F83": 3.3}, "bonded_neighbours_Å": {"F82": "Ge52 1.72", "F83": "Ge49 1.78", "Br85": "Br86 2.29", "Br86": "Br85 2.29"}, "hirshfeld_charges_e": {"F82": -0.2, "F83": -0.19, "Br85": 0.03, "Br86": 0.01}, "gap_eV": {"r²SCAN+rVV10": 1.34, "HSE06-D3(BJ)": 1.81}, "dipole_e_Å": -1.8}, {"state": "the surface after the step", "is": "a minimum", "lengths_Å": {"Ge41–Br86": 2.35}, "bonded_neighbours_Å": {"Ge41": "Br86 2.35, Ge33 2.44, Ge56 2.45, Ge36 2.53", "Br86": "Ge41 2.35"}, "hirshfeld_charges_e": {"Ge41": 0.1, "Br86": -0.03}, "gap_eV": {"r²SCAN+rVV10": 1.43, "HSE06-D3(BJ)": 1.82}, "band_edges_from_the_vacuum_eV": {"r²SCAN+rVV10": {"highest_filled": -7.26, "lowest_empty": -5.83}, "HSE06-D3(BJ)": {"highest_filled": -7.55, "lowest_empty": -5.73}}, "dipole_e_Å": -1.72}, {"state": "the leaving gas", "is": "a molecule of GeBrF₃", "lengths_Å": {"Ge49–Br85": 2.23}, "bonded_neighbours_Å": {"Ge49": "F83 1.70, F81 1.70, F73 1.70, Br85 2.23", "Br85": "Ge49 2.23"}, "hirshfeld_charges_e": {"Ge49": 0.64, "Br85": -0.01}, "homo_lumo_gap_eV": {"r²SCAN+rVV10": 5.75, "HSE06-D3(BJ)": 6.73}}]}, "structures": {"about": "Positions in Å of the reacting groups and the atoms that hold them, with the vacuum along +z. The minima and saddles are r²SCAN+rVV10's. The slab is periodic in its plane, so two bonded atoms may be printed a cell apart.", "the surface before the step": "Ge33 2.83 5.67 12.70; Ge36 5.70 2.83 12.56; Ge41 4.18 4.09 14.01; Ge49 5.56 4.70 15.91; Ge56 3.24 2.21 15.25; F73 5.23 5.62 17.30; F81 5.74 3.07 16.58; F83 7.31 4.86 15.57; F84 5.71 6.67 14.91", "the surface after the step": "Ge33 2.72 5.63 12.63; Ge36 5.69 3.00 12.65; Ge41 4.05 4.23 14.13; Ge56 3.26 2.23 15.31; F84 6.77 5.42 14.69; Br86 4.20 5.77 15.91"}, "run_times": ["r²SCAN+rVV10 relaxation in VASP, with the learned potential PET-MAD choosing the steps (80 atoms): 1,267 s on 16 vCPUs (AMD EPYC).", "r²SCAN+rVV10 single point in VASP, after a rough start in RPBE, 20 runs (80 to 86 atoms): 307 to 2,300 s each on 32 vCPUs (AMD EPYC, Intel Xeon).", "search for the lowest product with the learned potential PET-MAD and D3(BJ), 3 runs (82 to 86 atoms): 157 to 358 s each on 16 vCPUs (AMD EPYC).", "r²SCAN+rVV10 relaxation in VASP, with the learned potential PET-MAD choosing the steps, 16 runs (80 to 86 atoms): 490 to 1,524 s each on 32 vCPUs (AMD EPYC, Intel Xeon).", "r²SCAN+rVV10 relaxation of a molecule in VASP, with the learned potential PET-MAD choosing the steps, 4 runs (2 to 5 atoms): 123 to 223 s each on 8 vCPUs (AMD EPYC, Intel Xeon).", "r²SCAN+rVV10 single point of a molecule in VASP, after a rough start in RPBE, 4 runs (2 to 5 atoms): 95 to 199 s each on 8 vCPUs (AMD EPYC, Intel Xeon).", "relaxations with the learned potential PET-MAD and D3(BJ) (84 atoms): 218 s on 8 vCPUs (AMD EPYC).", "search for the step's paths with the learned potential PET-MAD and D3(BJ), 2 runs (86 atoms): 1,556 to 2,179 s each on 16 vCPUs (Intel Xeon).", "starts for a second search with the learned potential PET-MAD and D3(BJ), 2 runs (86 atoms): 207 to 223 s each on 8 vCPUs (AMD EPYC).", "searches for saddles and their ends with a learned potential, and not DFT, 2 runs (86 atoms): 54 to 59 s each on one shared H100.", "r²SCAN+rVV10 search for saddles and their ends in VASP, with the learned potential PET-MAD choosing the steps, 2 runs (86 atoms): 7,883 to 50,811 s each on 32 vCPUs (AMD EPYC).", "first guesses at the step's saddles with the learned potential PET-MAD and D3(BJ) (86 atoms): 266 s on 16 vCPUs (AMD EPYC).", "relaxations with a learned potential, and not DFT (81 atoms): 5 s on one shared H100.", "checks of the proposed structures with the learned potential PET-MAD and D3(BJ) (86 atoms): 30 s on 8 vCPUs (Intel Xeon).", "rev-vdW-DF2 single point of a molecule in VASP, after a rough start in RPBE, 2 runs (2 to 5 atoms): 79 to 129 s each on 8 vCPUs (Intel Xeon).", "RPBE single point of a molecule in VASP, after a rough start in RPBE, 2 runs (2 to 5 atoms): 35 to 41 s each on 8 vCPUs (AMD EPYC, Intel Xeon).", "HSE06-D3(BJ) single point of a molecule in VASP, after a rough start in RPBE, 2 runs (2 to 5 atoms): 52 to 54 s each on 8 vCPUs (Intel Xeon).", "rev-vdW-DF2 single point in VASP, after a rough start in RPBE, 7 runs (81 to 86 atoms): 348 to 1,244 s each on 16 vCPUs (AMD EPYC, Intel Xeon).", "RPBE single point in VASP, after a rough start in RPBE, 7 runs (81 to 86 atoms): 208 to 525 s each on 16 vCPUs (AMD EPYC, Intel Xeon).", "HSE06-D3(BJ) single point in VASP, after a rough start in RPBE, 7 runs (81 to 86 atoms): 1,620 to 7,300 s each on 32 vCPUs (AMD EPYC, Intel Xeon).", "r²SCAN+rVV10 force constants by finite differences in VASP, 7 runs (81 to 86 atoms): 4,392 to 14,603 s each on 32 vCPUs (AMD EPYC, Intel Xeon).", "r²SCAN+rVV10 force constants by finite differences in VASP, 2 runs (2 to 5 atoms): 281 to 1,255 s each on 8 vCPUs (AMD EPYC, Intel Xeon).", "search for open lines to the bond with the learned potential PET-MAD and D3(BJ) (86 atoms): 310 s on 16 vCPUs (Intel Xeon).", "r²SCAN+rVV10 search for a direct attack in VASP, with the learned potential PET-MAD choosing the steps (86 atoms): 3,709 s on 32 vCPUs (Intel Xeon)."]}